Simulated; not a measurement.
{"formula": "V6PtSn", "space_group": "Pm-3", "property": "electric field gradients and quadrupole couplings", "method": {"name": "r²SCAN", "program": "dft", "known_error": "In our tests on 74 crystals, none a known magnet or with a U, 83 quadrupole couplings lay typically 10% from the measured ones, but small ones can be far off, and in four salts with nearly degenerate d orbitals Fe's Mössbauer splittings were mostly 1.6 to 3 times too large."}, "notes": ["The gradients are for atoms at rest. Vzz is the tensor's principal value of largest size. A coupling is the size of eQVzz/h, for the isotope's tabulated quadrupole moment Q (Stone, IAEA, INDC(NDS)-0833, 2021).", "Spin–orbit coupling is left out, which can move the gradients at and beside Pt and Sn. In our tests it moved some heavy elements' by next to nothing, and Bi's in Bi₂Se₃ by over half.", "The gradients are those of the magnetic state, whose order, uneven filling of the orbitals or slight distortion can give a site a gradient or an asymmetry that the structure's symmetry forbids. Where it makes a site's atoms differ, the largest is given. An NQR line leaves out the hyperfine field of that order, which would split it."], "caution": "Some of these results are doubtful; see the notes after them.", "structure": {"cell": {"a": 4.888}, "sites": [["V", "6f", 0.2411, 0, 0.5], ["Pt", "1a", 0, 0, 0], ["Sn", "1b", 0.5, 0.5, 0.5]], "relaxed_in": "r²SCAN", "starting_structure": "a calculated one from the Open Quantum Materials Database"}, "values": {"sites": {"V": {"Vzz_1e21_V_per_m2": 2.34, "asymmetry": 0.36, "Vzz_axis": "along ⟨100⟩", "isotope": "51V", "quadrupole_coupling_size_MHz": 2.94, "highest_NQR_line_MHz": 0.622}, "Pt": {"Vzz_1e21_V_per_m2": null}, "Sn": {"Vzz_1e21_V_per_m2": 0.98, "asymmetry": 0.0}}}, "ground_state": {"method": "r²SCAN", "program": "dft", "energy_above_hull_meV_per_atom": 65, "magnetic_order": "antiferromagnetic"}, "notes_on_the_results": {"notes": ["In 10²¹ V/m², Vzz comes out as +1.79 (asymmetry 0.00) at Pt. That isn't given as a value, since this run lacks the harder PAW data that we use for that element.", "By Löwdin's projections, V's d orbitals hold 4.00 electrons, and dxy + dx²−y² − (dxz + dyz)/2 − dz² is +0.12, with z along the axis of Vzz. These counts move charge from anions to cations, so they compare only between sites with like neighbours, and to about 0.03 electron. A positive imbalance makes Vzz more positive, but uneven p orbitals, which aren't counted, often outweigh it.", "At Sn, a coarser mesh of k-points may change the gradient by up to a quarter, or by 0.04 × 10²¹ V/m² where it is small.", "The remaining notes are on the crystal's structure and ground state.", "DFT often gives a metal weak moments that the real one lacks, so this one's may not be real.", "In its magnetic order, a distortion strains the crystal by up to 0.8% and shifts atoms by up to 0.02 Å, which is averaged out in the structure that is given."]}, "run_times": {"this_property": ["r²SCAN single point with electric field gradients, 2 runs (8 atoms, spin-polarised): 1.7 min (2,000 k-points) and 3.2 min (3,456 k-points) on 16 vCPUs (AMD EPYC).", "r²SCAN single point (8 atoms, 686 k-points, spin-polarised): 45 s on 16 vCPUs (Intel Xeon).", "Together these used 91 vCPU-minutes."]}}